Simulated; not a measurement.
{"formula": "Cu5Au5Al2", "space_group": "C2/m", "property": "relaxed structure and formation energy", "method": {"name": "r²SCAN", "program": "our DFT code", "known_error": "On alloys and other crystals with few anions or none in our tests, it missed measured formation enthalpies by 0.05 eV per atom and volumes by 1.5% on average. Its competing phases and elements may have used any of our builds. Put on one zero, their energies agreed within 0.13 meV per atom in nine of ten, but about one magnetic run in fifty ended in another state."}, "notes": ["A learned potential took the relaxation's first steps, and DFT finished it. No distortion of lower symmetry was looked for, except any that an order of spins or orbitals brings, so the crystal may be unstable against one.", "The values with spin–orbit coupling rest on a further run, with no atom moved. All the others leave it out. In our tests on six compounds, our DFT code and VASP differed by 0.01 eV per atom on average in the coupling's effect on the formation energy.", "The hull is built from a list of measured and predicted phases of these elements, in the same method. Most of those were relaxed by a learned potential and then loosely by DFT, which in a few left the potential's cell as it was.", "In our tests the cohesive energies of 22 transition metals missed by 0.4 eV per atom on average, and a compound carries its elements' errors in proportion.", "The states at the Fermi level are averaged over about 0.1 eV.", "A label such as Cu1 counts that element's sites, in the structure's order.", "The formation energy is relative to fcc Cu, fcc Au and fcc Al.", "Our list of phases has no other structure of this formula, so none was compared."], "values": {"formation_energy_eV_per_atom": -0.177, "energy_above_hull_meV_per_atom": 11, "cohesive_energy_eV_per_atom": 3.82, "band_gap_eV": 0.0, "states_at_fermi_level_per_eV_per_atom": 0.3, "unenhanced_sommerfeld_coefficient_mJ_per_K2_per_mol_of_atoms": 0.72, "density_g_per_cm3": 12.92, "volume_Å3_per_atom": 14.53, "magnetic_order": "none", "formation_energy_with_spin_orbit_eV_per_atom": -0.192, "band_gap_with_spin_orbit_eV": 0.0, "states_at_fermi_level_with_spin_orbit_per_eV_per_atom": 0.31, "dimensions_of_bonding": 3, "is_polar": false, "nearest_neighbours_Å": {"Au–Al": 2.6, "Cu–Au": 2.62, "Cu–Al": 2.67}, "neighbours": {"Cu1": "6 Au (4 at 2.64 and 2 at 2.69 Å), 2 Cu at 2.78 Å and 4 Al at 2.80 Å [cuboctahedron]", "Cu2": "2 Al at 2.67 Å, 7 Au at 2.68 to 3.03 Å and 3 Cu (1 at 2.68, 1 at 2.73 and 1 at 2.78 Å) [cuboctahedron]", "Cu3": "5 Au (1 at 2.62, 2 at 2.70 and 2 at 2.71 Å), 4 Cu (1 at 2.68, 1 at 2.73 and 2 at 2.74 Å) and 3 Al (2 at 2.70 and 1 at 2.74 Å) [cuboctahedron]", "Au1": "2 Al at 2.69 Å, 8 Cu at 2.70 Å and 2 Au at 2.85 Å [cuboctahedron]", "Au2": "2 Al at 2.61 Å, 6 Cu at 2.62 to 2.86 Å and 4 Au (1 at 2.85, 1 at 2.90 and 2 at 2.91 Å) [cuboctahedron]", "Au3": "2 Al at 2.60 and 2.88 Å, 5 Cu (2 at 2.64, 2 at 2.68 and 1 at 3.03 Å) and 5 Au (3 at 2.90 and 2 at 2.91 Å) [cuboctahedron]", "Al": "5 Au at 2.60 to 2.88 Å and 7 Cu at 2.67 to 2.80 Å [cuboctahedron]"}, "shortest_distances_of_other_pairs_Å": {"Al–Al": 3.81}, "lowest_mixture_of_other_formulas": [{"formula": "Cu3Au4Al", "space_group": "I4/mmm", "share_of_atoms": 0.667, "formation_energy_eV_per_atom": -0.16, "structure_is_from": "Alexandria"}, {"formula": "Cu2AuAl", "space_group": "Pmmn", "share_of_atoms": 0.333, "formation_energy_eV_per_atom": -0.245, "structure_is_by_analogy": true}], "energy_above_that_mixture_meV_per_atom": 11}, "structure": {"cell": {"a": 11.573, "b": 3.812, "c": 8.797, "beta": 116.01}, "sites": [["Cu", "2a", 0, 0, 0], ["Cu", "4i", 0.0776, 0, 0.7423], ["Cu", "4i", 0.1654, 0, 0.5009], ["Au", "2d", 0, 0.5, 0.5], ["Au", "4i", 0.2375, 0, 0.2571], ["Au", "4i", 0.35, 0, 0.0202], ["Al", "4i", 0.416, 0, 0.7406]], "relaxed_in": "r²SCAN", "before_relaxation": {"source": "a calculated one from the Alexandria database", "space_group": "C2/m", "cell": {"a": 11.807, "b": 3.803, "c": 8.997, "beta": 116.62}, "sites": [["Cu", "2a", 0, 0, 0], ["Cu", "4i", 0.0784, 0, 0.7415], ["Cu", "4i", 0.1662, 0, 0.4997], ["Au", "2d", 0, 0.5, 0.5], ["Au", "4i", 0.2364, 0, 0.256], ["Au", "4i", 0.3498, 0, 0.0213], ["Al", "4i", 0.4169, 0, 0.7387]]}}, "notes_on_the_results": {"notes": ["The relaxed crystal is itself among the listed phases, one from Alexandria.", "No lower state came from starting with parallel spins."]}, "run_times": {"relaxation_and_ground_state": ["The learned potential PET-MAD, first guess at the structure, which DFT may not use (12 atoms): 18 s on 4 vCPUs (Intel Xeon).", "Our DFT code, r²SCAN single point, 5 runs (12 atoms): from 12 s (54 k-points, spin-polarised) to 99 s (525 k-points) on 4 vCPUs, summing to 3.5 min.", "Our DFT code, r²SCAN relaxation, 2 runs (12 atoms, 5 steps): 48 s (240 k-points) and 2.8 min (525 k-points) on 4 vCPUs (Intel Xeon).", "Our DFT code, r²SCAN single point with band energies (12 atoms, 240 k-points, bands at 314 k-points): 79 s on 4 vCPUs (Intel Xeon 6975P-C).", "Our DFT code, r²SCAN single point with density of states (12 atoms, 108 k-points, 864-point k-mesh for the density of states): 32 s on 4 vCPUs (Intel Xeon 6975P-C).", "Our DFT code, r²SCAN+SOC single point with density of states (12 atoms, 108 k-points, 864-point k-mesh for the density of states): 52 s on 16 vCPUs (AMD EPYC).", "Together these used 51 vCPU-minutes."]}}